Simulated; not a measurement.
{"molecule": "CoCl2(PMe3)", "what": "The cross section and rate for the ionisation of dichloro(trimethylphosphine)cobalt by electrons, with its polarisability, in the gas", "formula": "C3H9Cl2CoP", "ligands": {"PMe3": "trimethylphosphine"}, "about": "Each species is calculated as one molecule in vacuum, in its lowest form found. Molecules are chosen to fill series, and some have never been made.", "series": ["The ions of MCl2(PMe3), in the gas", "The ions of CoCl2L (L neutral), in the gas"], "method": {"structure": "The lowest form found of the neutral, a quartet, from starts that the learned potential OrbMol-v2 proposed. It was relaxed in ωB97X-D3(BJ), in PySCF.", "cross_section": "The binary-encounter-Bethe (BEB) model of Kim and Rudd (Phys. Rev. A 50, 3954), a formula with no fitted constant, on the binding and kinetic energies of Hartree–Fock orbitals from PySCF 2.15.1. Those are in def2-TZVP. The level with the largest share (89%) of the orbital that ωB97X-D3(BJ)'s ion lacks is moved to ωB97M-V's vertical ionisation energy, as is any that lies above that, and the others keep Hartree–Fock's energies, which are often too deep. The rates depend strongly on those levels, so they're rougher than the peak. It's the total over all the ions that a collision gives, but leaves out excitation followed by autoionisation. Orbitals of like energies are listed together. Atoms beyond Ne have that basis uncontracted, and SBKJC core potentials, after Huo and Kim (Chem. Phys. Lett. 319, 576). Ionisation from those cores is left out.", "on_G₀W₀'s_levels": "The same sum, on ωB97X-D3(BJ)'s orbitals in that basis, with their binding energies from PySCF's G₀W₀ (density-fitted, by analytic continuation), and with no level moved. Each estimates a band of the photoelectron spectrum, without spin–orbit coupling, though beyond about 20 eV a real band often breaks up into satellites. Levels that DFT puts deeper than 40 eV only keep DFT's energies, and are marked so. A level's make-up is Löwdin's, in the free atoms' orbitals. Each spin has levels of its own, which only roughly stand for the ion's multiplets.", "dipole_and_polarisability": "ωB97M-V without its VV10 term, in PySCF, with all electrons in x2c-TZVPPall and diffuse functions. The polarisability is the electronic part alone, from the dipole in small static fields."}, "checks_against_measurements": ["On 1 measured peak cross section of a transition metal's compound, BEB on Hartree–Fock's levels is off by 0.30 Å² (2.0%), but that is too few to judge. BEB on G₀W₀'s levels is off by 9.7%.", "The rates, and the cross sections away from the peak, aren't checked.", "On 23 measured first photoelectron bands of transition metals' compounds (mostly closed shells), G₀W₀ is off by a mean of 0.25 eV (2.6%) and at most 0.7 eV, which passes the limit of 5% that was set beforehand. Their deeper levels aren't checked.", "On 16 measured polarisabilities (of hydrides, halides, three metallocenes and OsO4), ωB97M-V is off by a mean of 0.31 Å³ (3.6%), which passes the limit of 6% that was set beforehand, as do its trends. It had no case like this one, so this counts as unchecked."], "doubts": ["Some of these results are doubtful; see the notes after them."], "vertical_ionisation_energy_eV": {"ωB97M-V": 8.76, "PBE0-D3(BJ)": 8.51, "r²SCAN-D4": 8.1, "B2GP-PLYP-D3(BJ)": 8.8}, "Hartree–Fock_orbitals_[binding_eV,kinetic_eV,electrons]": [[9.9, 40.3, 1, "moved to the ionisation energy"], [11.0, 33.6, 3], [11.2, 30.7, 2], [11.5, 22.0, 2], [11.9, 22.7, 2], [12.1, 29.6, 1], [12.2, 25.8, 1], [13.4, 31.0, 2], [13.8, 29.8, 4], [15.6, 27.7, 2], [15.7, 188.6, 1], [15.8, 150.3, 1], [16.1, 27.0, 2], [16.1, 33.7, 1], [16.2, 46.0, 1], [16.9, 26.8, 4], [17.4, 23.2, 1], [17.4, 27.0, 1], [18.6, 208.6, 2], [19.8, 175.1, 1], [20.0, 209.6, 2], [20.8, 22.6, 1], [21.2, 72.9, 1], [26.6, 33.6, 4], [27.8, 15.5, 3], [28.1, 18.9, 1], [29.1, 24.4, 2], [77.6, 113.9, 3], [87.6, 116.3, 3], [121.6, 60.1, 1], [130.0, 60.9, 1], [306.4, 435.9, 6]], "BEB_cross_section_Å²": {"10 eV": 0.0978, "12 eV": 0.548, "15 eV": 2.71, "20 eV": 7.13, "30 eV": 13.7, "50 eV": 19.2, "70 eV": 20.4, "100 eV": 19.9, "200 eV": 15.9, "500 eV": 9.48, "1000 eV": 5.8}, "its_peak": {"eV": 74, "Å²": 20.4}, "BEB_rate_coefficient_for_Maxwellian_electrons_m³_per_s": {"kT = 2 eV": {"value": 4.2e-16, "with_the_methods'_highest_and_lowest_ionisation_energies": [4.2e-16, 4.9e-16]}, "kT = 3 eV": {"value": 3.7e-15, "with_the_methods'_highest_and_lowest_ionisation_energies": [3.7e-15, 3.9e-15]}, "kT = 5 eV": {"value": 2.5e-14, "with_the_methods'_highest_and_lowest_ionisation_energies": [2.5e-14, 2.6e-14]}, "kT = 10 eV": {"value": 1.4e-13, "with_the_methods'_highest_and_lowest_ionisation_energies": [1.4e-13, 1.4e-13]}}, "on_G₀W₀'s_levels": {"G₀W₀_levels_[binding_eV,kinetic_eV,electrons,make-up]": [[8.9, 64.2, 1, "40% Cl 3p, 30% P 3p"], [9.4, 99.9, 1, "60% Cl 3p, 37% Co 3d"], [10.0, 78.5, 1, "70% Cl 3p, 28% Co 3d"], [10.2, 55.6, 1, "88% Cl 3p"], [10.3, 47.8, 1, "92% Cl 3p"], [10.6, 32.7, 1, "78% Cl 3p"], [10.8, 24.7, 2, "96% Cl 3p"], [10.9, 42.2, 1, "80% Cl 3p"], [11.0, 34.5, 1, "36% P 3p, 31% Cl 3p"], [11.0, 142.2, 1, "67% Co 3d, 30% Cl 3p"], [11.2, 23.8, 1, "86% Cl 3p"], [11.4, 29.4, 1, "93% Cl 3p"], [11.5, 87.6, 1, "55% Cl 3p, 38% Co 3d"], [11.8, 82.9, 1, "30% Cl 3p, 28% Co 3d"], [12.6, 82.5, 1, "45% C 2p, 27% Co 3d"], [12.7, 157.6, 1, "69% Co 3d"], [12.8, 58.9, 1, "43% Cl 3p, 22% Co 3d"], [13.0, 33.0, 3, "55% C 2p"], [13.0, 151.4, 1, "69% Co 3d"], [13.7, 178.8, 1, "80% Co 3d"], [13.8, 155.9, 1, "68% Co 3d"], [14.3, 134.1, 1, "58% Co 3d"], [14.4, 67.4, 1, "46% C 2p, 30% H 1s"], [14.7, 28.3, 1, "59% C 2p, 39% H 1s"], [14.9, 72.2, 1, "42% C 2p, 25% Co 3d"], [15.1, 34.6, 1, "57% C 2p, 34% H 1s"], [15.2, 27.0, 2, "60% C 2p, 35% H 1s"], [15.9, 24.8, 3, "58% C 2p, 29% H 1s"], [15.9, 27.6, 1, "57% C 2p, 28% H 1s"], [16.3, 22.7, 1, "55% C 2p, 28% H 1s"], [16.3, 25.8, 1, "53% C 2p, 27% H 1s"], [18.9, 24.5, 2, "37% C 2p, 27% P 3s"], [23.4, 15.9, 4, "93% Cl 3s"], [23.5, 34.4, 4, "52% C 2s, 35% H 1s"], [25.4, 24.0, 2, "40% C 2s, 25% P 3s"], [68.3, 113.8, 3, "100% Co 3p", "DFT's"], [72.5, 115.5, 3, "100% Co 3p", "DFT's"], [106.5, 59.9, 1, "99% Co 3s", "DFT's"], [110.4, 60.5, 1, "99% Co 3s", "DFT's"], [280.4, 435.5, 6, "99% C 1s", "DFT's"]], "BEB_cross_section_Å²": {"10 eV": 0.074, "12 eV": 0.923, "15 eV": 3.33, "20 eV": 8.18, "30 eV": 15.2, "50 eV": 21.2, "70 eV": 22.5, "100 eV": 22.1, "200 eV": 18.0, "500 eV": 10.8, "1000 eV": 6.64}, "its_peak": {"eV": 76, "Å²": 22.6}, "BEB_rate_coefficient_for_Maxwellian_electrons_m³_per_s": {"kT = 2 eV": 5.4e-16, "kT = 3 eV": 4.5e-15, "kT = 5 eV": 3e-14, "kT = 10 eV": 1.5e-13}, "agreement": "Its first level, at 8.95 eV, is 2% above ωB97M-V's vertical ionisation energy. Its peak is 11% above that on Hartree–Fock's levels, and its rate at kT = 3 eV is 22% above theirs."}, "in_ωB97M-V": {"dipole_moment_D": 6.85, "mean_polarisability_Å³": 17.8}, "atoms_in_ωB97X-D3(BJ)_Å": "Co 0.000 0.000 0.000; Cl 2.172 0.074 -0.012; Cl -1.878 -0.929 0.527; C 0.232 1.814 -2.936; P -0.474 1.925 -1.268; C -2.223 2.327 -1.515; C 0.272 3.420 -0.565; H -0.235 0.979 -3.477; H 0.075 2.747 -3.499; H 1.310 1.612 -2.847; H -2.348 3.228 -2.135; H -2.698 2.481 -0.535; H -2.721 1.472 -1.995; H 1.349 3.242 -0.432; H 0.116 4.291 -1.219; H -0.169 3.622 0.422", "notes_on_the_results": {"doubts": ["In ωB97M-V, CoCl2(PMe3)⁺ at the neutral's structure is a mixture of spins (⟨S²⟩ is 2.30, against 2.00 for a pure triplet), and no energy is corrected for that."]}, "run_times": ["ωB97X-D3(BJ) relaxations of a neutral species, with its vibrations, and its single points in four functionals and with spin–orbit coupling, and its ions at that structure, its Hartree–Fock orbitals and its dipole in small fields, in PySCF (16 atoms): 3,329 s on 8 vCPUs (AMD EPYC).", "ωB97X-D3(BJ) single points of a neutral and its cation, with the neutral's Hartree–Fock orbitals and G0W0 levels, in PySCF (16 atoms): 692 s on 8 vCPUs (AMD EPYC)."]}